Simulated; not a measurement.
{"formula": "Bi2MoO6", "space_group": "P2_1/c", "property": "cell", "units": {"volume": "Å³ per atom", "a": "Å", "b": "Å", "c": "Å", "β": "degrees"}, "notes": ["A calculated cell leaves out zero-point and thermal expansion, unless its method names them.", "The starting structure is a measured one from the Crystallography Open Database, with 144 atoms in the primitive cell.", "The ground states with a U are in PBE+U (U = 4.38 eV on Mo).", "A method without structure_from relaxed the crystal itself. Its time sums all of its runs on this crystal, with any search of magnetic orders. A method with structure_from starts from that ground state, whose runs its time leaves out, and so does one with relaxed_again_from, which then relaxes the crystal by its own method. Runs on elements and free atoms, which many crystals share, are mostly left out too. Machines differ, so like runs' times can differ severalfold. K-points are counted before symmetry."], "caution": "Some of these results are doubtful; see the notes after them.", "calculated": {"the local density approximation": [{"method": "LDA", "program": "dft", "values": {"volume": 14.2, "a": 16.858, "b": 22.114, "c": 5.486, "β": 90.34}, "vCPU_hours": 7.2, "longest_run": "LDA single point with band energies (144 atoms, 6 k-points, bands at 49 k-points): 10 min on 16 vCPUs (Intel Xeon)"}], "GGAs": [{"method": "BLYP", "program": "dft", "caution": "Some of these results are doubtful; see the notes after them.", "values": {"volume": 17.27, "a": 17.782, "b": 23.707, "c": 5.9, "β": 90.42}, "vCPU_hours": 6.6, "longest_run": "BLYP relaxation (144 atoms, 6 k-points, 27 steps): 7.8 min on 16 vCPUs (Intel Xeon)"}, {"method": "PBE", "program": "dft", "values": {"volume": 15.78, "a": 17.524, "b": 22.873, "c": 5.668, "β": 90.55}, "vCPU_hours": 8.6, "longest_run": "PBE single point with band energies (144 atoms, 6 k-points, bands at 45 k-points): 7.2 min on 16 vCPUs (Intel Xeon)"}, {"method": "PBEsol", "program": "dft", "values": {"volume": 14.83, "a": 17.153, "b": 22.414, "c": 5.554, "β": 90.44}, "vCPU_hours": 5.9, "longest_run": "PBEsol relaxation (144 atoms, 6 k-points, 11 steps): 8.1 min on 16 vCPUs (Intel Xeon)"}, {"method": "revPBE", "program": "dft", "caution": "Some of these results are doubtful; see the notes after them.", "values": {"volume": 19.36, "a": 18.177, "b": 25.274, "c": 6.094, "β": 95.07}, "vCPU_hours": 13, "longest_run": "revPBE relaxation, unconverged (144 atoms, 6 k-points, 30 steps): 28 min on 16 vCPUs (AMD EPYC)"}, {"method": "RPBE", "program": "dft", "caution": "Some of these results are doubtful; see the notes after them.", "values": {"volume": 20.02, "a": 18.905, "b": 25.197, "c": 6.123, "β": 81.24}, "vCPU_hours": 7.3, "longest_run": "RPBE relaxation (144 atoms, 6 k-points, 28 steps): 11 min on 16 vCPUs (Intel Xeon)"}], "GGAs with dispersion forces": [{"method": "PBE+D3", "program": "dft", "caution": "Some of these results are doubtful; see the notes after them.", "values": {"volume": 15.11, "a": 17.286, "b": 22.579, "c": 5.576, "β": 90.32}, "vCPU_hours": 5.8, "longest_run": "PBE+D3 relaxation (144 atoms, 28 k-points, 2 steps): 5.8 min on 16 vCPUs (Intel Xeon)"}, {"method": "revPBE+D3", "program": "dft", "caution": "Some of these results are doubtful; see the notes after them.", "values": {"volume": 15.14, "a": 17.317, "b": 22.598, "c": 5.57, "β": 90.26}, "vCPU_hours": 6.5, "longest_run": "revPBE+D3 relaxation (144 atoms, 28 k-points, 3 steps): 6.4 min on 16 vCPUs (Intel Xeon)"}], "meta-GGAs": [{"method": "r²SCAN", "program": "dft", "values": {"volume": 15.17, "a": 17.296, "b": 22.561, "c": 5.6, "β": 90.56}, "vCPU_hours": 11, "longest_run": "r²SCAN single point with band energies (144 atoms, 6 k-points, bands at 45 k-points): 11 min on 16 vCPUs (AMD EPYC)"}, {"method": "r²SCAN+D3", "program": "dft", "caution": "Some of these results are doubtful; see the notes after them.", "values": {"volume": 14.9, "a": 17.189, "b": 22.436, "c": 5.565, "β": 90.46}, "vCPU_hours": 5.7, "longest_run": "r²SCAN+D3 single point with band energies (144 atoms, 6 k-points, bands at 28 k-points): 5.7 min on 16 vCPUs (Intel Xeon)"}, {"method": "r²SCAN+D4", "program": "dft", "values": {"volume": 15.04, "a": 17.268, "b": 22.509, "c": 5.574, "β": 90.54}, "vCPU_hours": 7.2, "longest_run": "r²SCAN+D4 relaxation (144 atoms, 28 k-points, 2 steps): 7.6 min on 16 vCPUs (Intel Xeon)"}, {"method": "r²SCAN+rVV10", "program": "dft", "values": {"volume": 14.83, "a": 17.162, "b": 22.404, "c": 5.554, "β": 90.45}, "vCPU_hours": 8.9, "longest_run": "r²SCAN+rVV10 single point with band energies (144 atoms, 6 k-points, bands at 27 k-points): 8.1 min on 16 vCPUs (Intel Xeon)"}], "functionals with a Hubbard U": [{"method": "PBE+U", "program": "dft", "values": {"volume": 15.77, "a": 17.519, "b": 22.876, "c": 5.668, "β": 90.55}, "vCPU_hours": 14, "longest_run": "PBE+U single point with band energies (144 atoms, 20 k-points, bands at 36 k-points): 9.7 min on 16 vCPUs (Intel Xeon)"}], "hybrid functionals": [{"method": "B3LYP", "program": "dft", "caution": "Some of these results are doubtful; see the notes after them.", "values": {"volume": 16.33, "a": 17.598, "b": 23.065, "c": 5.795, "β": 89.78}, "vCPU_hours": 17, "longest_run": "B3LYP relaxation (144 atoms, 2 k-points, 17 steps): 15 min on 32 vCPUs (Intel Xeon)"}, {"method": "HSE06", "program": "dft", "values": {"volume": 15.47, "a": 17.368, "b": 22.688, "c": 5.655, "β": 90.49}, "vCPU_hours": 18, "longest_run": "HSE06 relaxation (144 atoms, 2 k-points, 13 steps): 8.9 min on 32 vCPUs (Intel Xeon)"}, {"method": "HSE06+D3", "program": "dft", "caution": "Some of these results are doubtful; see the notes after them.", "values": {"volume": 14.69, "a": 17.105, "b": 22.308, "c": 5.544, "β": 90.43}, "vCPU_hours": 12, "longest_run": "HSE06+D3 relaxation (144 atoms, 2 k-points, 12 steps): 6.5 min on 32 vCPUs (Intel Xeon)"}, {"method": "HSEsol", "program": "dft", "values": {"volume": 14.77, "a": 17.122, "b": 22.329, "c": 5.562, "β": 90.63}, "vCPU_hours": 153, "longest_run": "HSEsol relaxation (144 atoms, 2 k-points, 16 steps): 4.0 h on 32 vCPUs (Intel Xeon)"}, {"method": "PBE0", "program": "dft", "values": {"volume": 15.43, "a": 17.364, "b": 22.671, "c": 5.646, "β": 90.55}, "vCPU_hours": 16, "longest_run": "PBE0 relaxation (144 atoms, 2 k-points, 13 steps): 6.8 min on 32 vCPUs (AMD EPYC)"}, {"method": "r²SCAN0", "program": "dft", "values": {"volume": 15.06, "a": 17.235, "b": 22.479, "c": 5.599, "β": 90.67}, "vCPU_hours": 14, "longest_run": "r²SCAN0 relaxation (144 atoms, 2 k-points, 12 steps): 6.8 min on 32 vCPUs (AMD EPYC)"}, {"method": "r²SCANh", "program": "dft", "values": {"volume": 15.15, "a": 17.274, "b": 22.524, "c": 5.606, "β": 90.6}, "vCPU_hours": 14, "longest_run": "r²SCANh relaxation (144 atoms, 2 k-points, 12 steps): 7.6 min on 32 vCPUs (Intel Xeon)"}]}, "notes_on_the_results": {"notes_on_several_methods": [{"methods": ["BLYP", "revPBE", "RPBE", "B3LYP"], "note": "Its relaxation moved far from the starting structure, so its bonding may differ from the real crystal's."}, {"methods": ["PBE+D3", "revPBE+D3", "r²SCAN+D3", "HSE06+D3"], "note": "D3's coefficients change steeply with this crystal's size, which may have given it a false cell, energy, modulus or magnetic order."}]}}